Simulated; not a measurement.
{"formula": "Co3Si", "space_group": "P6_3/mmc", "property": "Raman spectrum", "method": {"name": "harmonic modes at Γ, from force constants by displacements in r²SCAN", "program": "The DFT code, with our own scripts for the modes and their symmetries", "known_error": "In our tests on 8 metals, half of 23 measured Raman lines were met within 2.1%, but three were 13 to 15% off."}, "notes": ["Only a few kinds of bond are examined in naming a mode's motion, so it may also stretch others.", "The lines' areas aren't calculated.", "Scattering by magnons is left out.", "The k-points can move a metal's low modes far: in our tests a denser mesh raised one by half in one metal, and made a large imaginary one real in another.", "The remaining notes are on the crystal's structure and ground state.", "A real form can lie above another if it is made at high pressure or temperature. DFT can also misrank two forms, as r²SCAN puts rutile above anatase, and hcp Co above bcc.", "r²SCAN puts the magnetic metals Cr, Fe and Co too low in energy beside many of their compounds, so one that has been made can seem unstable, most of all where that element is among its competing phases.", "r²SCAN can give a metal moments that are too large, or that the real one lacks, and can choose the wrong order."], "caution": "Some of these results are doubtful; see the notes after them.", "values": {"lines_allowed_by_symmetry": 5, "total_efficiency_1e-9_per_cm_per_sr": null, "optical_modes_by_where_symmetry_allows_them": {"Raman": "A1g + E1g + 3E2g", "infrared": "A2u + 2E1u", "neither Raman nor infrared": "A2g + 2B1g + B1u + B2u + E2u"}}, "structure": {"cell": {"a": 4.908, "c": 4.06}, "sites": [["Co", "6h", 0.8311, 0.6622, 0.25], ["Si", "2c", "1/3", "2/3", 0.25]], "relaxed_in": "r²SCAN", "starting_structure": "a calculated one from the Materials Project"}, "ground_state": {"method": "r²SCAN", "program": "dft", "energy_above_hull_meV_per_atom": 96, "magnetic_order": "ferromagnetic"}, "notes_on_the_results": {"notes": ["In r²SCAN the crystal has no gap, so any laser would be in resonance.", "The lowest frequency is too near zero to tell whether the crystal would distort, since for such a vibration a real one under 32 cm⁻¹ can't be told from an imaginary one.", "An imaginary mode, A2g at 9i cm⁻¹, isn't Raman-active, and so isn't among the lines.", "Its harmonic spectrum, by frozen waves, isn't settled, since shifts of the atoms by about 0.003 Å changed the energy or the moments by more than harmonic forces allow. So its stability isn't known, and the same may have spoilt the numbers here.", "The remaining notes are on the crystal's structure and ground state.", "The crystal lies 96 meV per atom above another structure of this formula, one built by analogy with a form of Fe₃Si, in space group Fm-3m."]}, "run_times": {"this_property": ["r²SCAN finite-difference Γ-point phonons with their ground state (8 atoms, 1,200 k-points, spin-polarised): 6.2 min on 16 vCPUs (AMD EPYC)."]}}